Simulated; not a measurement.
{"formula": "CrRh4Ir", "space_group": "Cmmm", "property": "orbital make-up of the electronic states", "method": {"name": "r²SCAN, with Löwdin's projections of the states", "program": "our DFT code", "known_error": "In our tests on 61 crystals, our DFT code and VASP agreed within 0.05 eV on a centre and 1 point on a share nine times in ten, but another choice of orbitals often changes a share by 10 to 60% of itself, and typically moves a centre by 0.1 eV, or by 0.3 for an early metal's d and 0.7 for a metal's p."}, "notes": ["Our DFT code projects the states on free atoms' orbitals, made orthogonal by Löwdin's method, and our own script averages over energy, so counts and shares are approximate.", "A shell's centre is the mean energy of the middle 80% of its filled states, over all its element's atoms, and its marks are the means around their 10% and 90% points. Its count includes its share of the bonds, so a formally empty shell has one too.", "Energies are from the Fermi level, and states are counted down to −12 eV, or −17 for Cr 3d. A shell may have gaps between its marks, so its centre is a mean and needn't be a level. Weight in a distant band can pull a mark far out, and the centre too.", "Densities of states are of both spins, and are converged to about 5%, except beside narrow peaks and in dips. Those at the Fermi level are averaged over about 0.1 eV, so beside a steep edge they take in its tail.", "The rest of the states lies in shells that aren't named, such as most elements' outer s, or in no orbital, as between the atoms. Most metals' empty p shells aren't projected on, so their neighbours' counts and shares take in part of that weight.", "These states are calculated without spin–orbit coupling, which would split Ir 5d.", "The remaining notes are on the crystal's structure and ground state.", "r²SCAN can give a metal moments that are too large, or that the real one lacks, and can choose the wrong order."], "values": {"filled_shells": {"Cr 3d": {"electrons_per_atom": 4.9, "centre_eV": -2.38, "lower_mark_eV": -5.3, "upper_mark_eV": -0.6}, "Rh 4d": {"electrons_per_atom": 8.2, "centre_eV": -3.07, "lower_mark_eV": -5.5, "upper_mark_eV": -0.8}, "Ir 5d": {"electrons_per_atom": 7.8, "centre_eV": -3.66, "lower_mark_eV": -5.7, "upper_mark_eV": -0.9}}, "states_at_the_fermi_level_per_eV_per_atom": 0.88, "mean_states_per_eV_per_atom_in_ranges_from_the_fermi_level": {"−1.5 to 0 eV": 1.24, "−0.3 to 0 eV": 0.93, "0 to 0.3 eV": 0.85, "0 to 1.5 eV": 0.98}, "shares_at_the_fermi_level_percent": {"Rh 4d": 64, "Cr 3d": 14, "Ir 5d": 14, "the rest": 8}, "states_at_the_fermi_level_per_eV_per_atom_of_its_element": {"Cr 3d": 0.76, "Rh 4d": 0.84, "Ir 5d": 0.74}}, "structure": {"cell": {"a": 3.79, "b": 11.401, "c": 3.789}, "sites": [["Cr", "2a", 0, 0, 0], ["Rh", "4i", 0, 0.3365, 0], ["Rh", "4j", 0, 0.1641, 0.5], ["Ir", "2c", 0.5, 0, 0.5]], "relaxed_in": "r²SCAN", "starting_structure": "a calculated one from the Alexandria database"}, "ground_state": {"method": "r²SCAN", "program": "our DFT code", "energy_above_hull_meV_per_atom": 0, "magnetic_order": "ferromagnetic"}, "notes_on_the_results": {"notes": ["Within 1.5 eV of the Fermi level the density of states, per eV and atom and averaged over about 0.1 eV, is highest (1.50) at −1.20 eV. Within 1.5 eV of the Fermi level it is lowest (0.57) at the upper end of that range."]}, "run_times": {"this_property": ["Our DFT code, r²SCAN single point with density of states (6 atoms, 900 k-points, 5,508-point k-mesh for the density of states, spin-polarised): 53 s on 16 vCPUs (AMD EPYC)."]}}